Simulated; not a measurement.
{"formula": "MgAg2Sb", "space_group": "I4/mmm", "property": "relaxed structure and formation energy", "method": {"name": "r²SCAN", "program": "dft", "known_error": "On compounds other than oxides and halides in our tests, it missed measured formation enthalpies by 0.06 eV per atom and volumes by 1.6% on average. Its competing phases and elements may have used any of our builds. Put on one zero, their energies agreed within 0.13 meV per atom in nine of ten, but about one magnetic run in fifty ended in another state."}, "notes": ["A learned potential took the relaxation's first steps, and DFT finished it. No distortion of lower symmetry was looked for, except any that an order of spins or orbitals brings, so the crystal may be unstable against one.", "The values with spin–orbit coupling rest on a further run, with no atom moved. All the others leave it out.", "The hull is built from a list of measured and predicted phases of these elements, in the same method. Most of those were relaxed by a learned potential and then loosely by DFT, which in a few left the potential's cell as it was.", "In our tests the cohesive energies of 22 transition metals missed by 0.4 eV per atom on average, and a compound carries its elements' errors in proportion.", "The states at the Fermi level are averaged over about 0.1 eV.", "The formation energy is relative to hcp Mg, fcc Ag and rhombohedral Sb.", "Our list of phases has no other structure of this formula, so none was compared."], "values": {"formation_energy_eV_per_atom": -0.078, "energy_above_hull_meV_per_atom": 138, "cohesive_energy_eV_per_atom": 2.58, "band_gap_eV": 0.0, "states_at_fermi_level_per_eV_per_atom": 0.26, "unenhanced_sommerfeld_coefficient_mJ_per_K2_per_mol_of_atoms": 0.62, "density_g_per_cm3": 7.51, "volume_Å3_per_atom": 20.0, "magnetic_order": "none", "formation_energy_with_spin_orbit_eV_per_atom": -0.077, "band_gap_with_spin_orbit_eV": 0.0, "states_at_fermi_level_with_spin_orbit_per_eV_per_atom": 0.27, "dimensions_of_bonding": 3, "is_polar": false, "nearest_neighbours_Å": {"Ag–Ag": 2.99, "Mg–Sb": 2.99}, "neighbours": {"Mg": "4 Sb at 2.99 Å and 8 Ag at 3.08 Å [cuboctahedron]", "Ag": "4 Ag at 2.99 Å, 4 Mg at 3.08 Å and 4 Sb at 3.08 Å [cuboctahedron]", "Sb": "4 Mg at 2.99 Å and 8 Ag at 3.08 Å [cuboctahedron]"}, "lowest_mixture_of_other_formulas": [{"formula": "Ag", "share_of_atoms": 0.5}, {"formula": "Mg3Sb2", "space_group": "Ia-3", "share_of_atoms": 0.417, "formation_energy_eV_per_atom": -0.517, "structure_is_from": "the Materials Project"}, {"formula": "Sb", "share_of_atoms": 0.083}], "energy_above_that_mixture_meV_per_atom": 138}, "structure": {"cell": {"a": 4.234, "c": 8.926}, "sites": [["Mg", "2a", 0, 0, 0], ["Ag", "4d", 0, 0.5, 0.25], ["Sb", "2b", 0, 0, 0.5]], "relaxed_in": "r²SCAN", "before_relaxation": {"source": "a calculated one from the Alexandria database", "space_group": "I4/mmm", "cell": {"a": 4.273, "c": 8.955}, "sites": [["Mg", "2a", 0, 0, 0], ["Ag", "4d", 0, 0.5, 0.25], ["Sb", "2b", 0, 0, 0.5]]}}, "notes_on_the_results": {"notes": ["The Mg₃Sb₂ in the mixture lies 21 meV per atom below its usual form, which is in space group P-3m1 (COD 1539534).", "No lower state came from starting with parallel spins."]}, "run_times": {"relaxation_and_ground_state": ["The learned potential PET-MAD, first guess at the structure, which DFT may not use (4 atoms): 15 s on 4 vCPUs (AMD EPYC).", "r²SCAN single point, 4 runs (4 atoms): from 6 s (400 k-points, light settings) to 19 s (128 k-points, spin-polarised) on 4 vCPUs (Intel Xeon), summing to 49 s.", "r²SCAN relaxation (4 atoms, 432 k-points, 5 steps): 23 s on 4 vCPUs (Intel Xeon).", "r²SCAN relaxation (4 atoms, 3,200 k-points, 5 steps): 14 s on 16 vCPUs (Intel Xeon).", "r²SCAN single point with band energies (4 atoms, 600 k-points, bands at 278 k-points): 20 s on 4 vCPUs (Intel Xeon).", "r²SCAN single point with density of states (4 atoms, 2,025 k-points): 57 s on 4 vCPUs (Intel Xeon).", "r²SCAN+SOC single point with density of states (4 atoms, 2,025 k-points): 29 s on 16 vCPUs (Intel Xeon).", "Together these used 22 vCPU-minutes."]}}